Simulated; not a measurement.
{"material": "ZnO with Cd on 8.33% of the cation sites, as a (0001) film at -2% biaxial strain", "series": ["ZnO with 4 X on cation sites, in a cell of 48 formula units, as a film at -2% strain: the element X changes", "ZnO with 4 Cd on cation sites, in a cell of 48 formula units, as a film: the strain changes", "ZnO with n Cd on cation sites, in a cell of 48 formula units, as a film at -2% strain: the number n changes"], "method": "Plane-wave PAW DFT in our DFT code, with static nuclei, in a neutral periodic cell of 48 formula units, Zn44Cd4O48. Structures were searched with the learned potential PET-MAD, which also proposed the steps, and relaxed on r²SCAN+rVV10's forces at the k-point (¼, ¼, ¼). Values in r²SCAN, PBEsol and LDA are each relaxed again in that functional, on its own lattice, and HSE06's are single points on the r²SCAN+rVV10 structures. Energies, gaps and charges are taken on four k-points that include Γ, after a search for lower electronic states, which also tries spin in the main method, and in the others if the gap is narrow. A gap is between the last filled and the first empty level there, a defect's included. The smooth cutoff is centred at 570 eV, or 510 eV in HSE06. The film is a bulk cell with no surfaces, whose plane is held at this strain from the same composition's stress-free wurtzite phase (positive is tensile). Its height is free. The cations are in one fixed quasi-random arrangement. Coordinations are Hoppe's effective ones, with their weighted bond lengths. The dopants' and vacancies' sites aren't searched again in the reversed state, so it can differ in energy. Uniform reversal is a climbing elastic band on which the columns of atoms along c are held in step. The atoms are otherwise free. A barrier is its top over the starting state. That top wasn't tested for a second unstable direction, so a lower way may lie beside it. The polarisation is half the charge that a reversal moves along c, by Berry phases. Those phases, and the images' and the reversed state's energies, are at (¼, ¼, ¼). The steepest slope is the field along c at which the band's own path would run downhill throughout. Nothing is relaxed in a field, so it only estimates the intrinsic coercive field. Real films switch by nuclei and moving walls, at lower fields. The free path holds no atoms, and its barrier depends on the cell's size. It was searched with PET-MAD, on which its way between the saddles rests. The other methods have only the saddle that is highest in the main one.", "known_errors": ["The checks against measurements give mean differences, for r²SCAN+rVV10 unless another method is named. Our marks were set beforehand. A value's is in brackets, and changes between compositions or stresses have to be within 50% of their size, with 80% going the right way.", "The polarisation, against the remanent one of AlScN, AlBN, AlYN, AlGdN, GaScN and ZnMgO films: 7% off on 15 values (mark 10%); the changes are 37% off; 6 of 6 go the right way. This met our marks.", "The steepest slope of a uniform reversal's energy against its polarisation, in stress-free cells, against alloy films' coercive fields: 4.0 times as large on 9 values (mark 50%). This missed our marks. In clamped AlScN it's 6 times. Films switch by nuclei and moving walls.", "That slope's relative changes, against those of coercive fields: the changes are 39% off; 12 of 14 go the right way. This met our marks.", "Barriers have no measured values. Other dopants weren't checked, nor the effects of vacancies.", "VASP's r²SCAN+rVV10 differs by 1% on 6 barriers (of 228 meV per formula unit on average).", "In undoped crystals, on 24 barriers (of 409 meV per formula unit on average), the differences from the RPA are 3% for r²SCAN+rVV10, 4% for r²SCAN, 8% for PBEsol, 4% for LDA and 2% for HSE06.", "The free path is searched twice, the second time harder, and the lower sound one is kept. ", "Our DFT code warns that the Berry phases' mesh is coarse, but 2×2×4 k-points changed 7 polarisations by 0.2% at most.", "Another quasi-random arrangement of the dopants changed 12 uniform barriers by 4% on average, and 19 meV per formula unit at most."], "starting_state": {"r²SCAN+rVV10": {"a_A": 3.191, "c_A": 5.346, "c_over_a": 1.675, "mean_u": 0.3694, "least_and_most_buckling_of_a_column_A": [0.61, 0.73], "volume_per_cation_site_A3": 23.58, "by_element": {"Zn": {"coordination": 4.0, "bond_A": 1.957, "bader_charge_e": 1.29}, "Cd": {"coordination": 4.0, "bond_A": 2.154, "bader_charge_e": 1.21}, "O": {"coordination": 3.9, "bond_A": 1.966, "bader_charge_e": -1.28}}, "mean_stress_in_the_plane_GPa": -4.2}, "gap_eV": {"r²SCAN+rVV10": 1.01, "HSE06": 2.32}}, "uniform_reversal": {"by the layered hexagonal structure": {"motion": "Each buckled layer flattens, and buckles the other way.", "barrier_meV_per_formula_unit": {"r²SCAN+rVV10": 345.9, "r²SCAN": 334.3, "PBEsol": 319.5, "LDA": 348.6, "HSE06": 358.2}, "polarisation_uC_per_cm2": {"r²SCAN+rVV10": 92.5, "r²SCAN": 91.6, "PBEsol": 92.4, "LDA": 95.4}, "steepest_slope_as_a_field_there_and_back_MV_per_cm": {"r²SCAN+rVV10": [40.2, 41.6], "r²SCAN": [40.9, 39.1], "PBEsol": [39.2, 39.0], "LDA": [44.6, 43.2]}, "reversed_state's_energy_meV_per_formula_unit": {"r²SCAN+rVV10": 0.0, "r²SCAN": 0.0, "PBEsol": 0.0, "LDA": 0.0}, "r²SCAN+rVV10": {"anions'_mean_travel_against_the_cations_A": 1.397, "effective_charge_of_an_anion_over_that_travel_e": -1.95, "images": {"charge_switched_uC_per_cm2": [0.0, 0.5, 2.2, 12.7, 35.5, 65.4, 95.1, 123.3, 154.0, 175.7, 183.4, 184.6, 185.0], "energy_meV_per_formula_unit": [0.0, 2.9, 12.1, 59.0, 190.2, 322.0, 346.4, 313.9, 165.2, 46.1, 8.6, 2.1, 0.0], "largest_force_left_eV_per_A": 0.06}}, "top": {"r²SCAN+rVV10": {"a_A": 3.191, "c_A": 5.36, "c_over_a": 1.679, "mean_u": 0.5049, "least_and_most_buckling_of_a_column_A": [-0.03, -0.02], "volume_per_cation_site_A3": 23.64, "by_element": {"Zn": {"coordination": 3.4, "bond_A": 1.887, "bader_charge_e": 1.27}, "Cd": {"coordination": 4.3, "bond_A": 2.168, "bader_charge_e": 1.25}, "O": {"coordination": 3.2, "bond_A": 1.891, "bader_charge_e": -1.27}}, "mean_stress_in_the_plane_GPa": -14.9}, "gap_eV": {"r²SCAN+rVV10": 1.04, "HSE06": 2.34}}}}, "lowest_free_path_found": {"search": "PET-MAD relaxed 10 paths, towards 1 reversed state. The one that was kept, by its r²SCAN+rVV10 top, began as the route by the layered hexagonal structure, taken by single columns. It has 21 high summits in PET-MAD, of which r²SCAN+rVV10 refined 1.", "barrier_meV_per_formula_unit": {"r²SCAN+rVV10": 73.2, "r²SCAN": 65.9, "PBEsol": 63.3, "LDA": 72.2, "HSE06": 59.3}, "r²SCAN+rVV10": {"barrier_eV_per_cell": 3.51, "barrier_over_the_lowest_uniform_one": 0.21, "columns_at_the_top": {"under a fifth of the way": 8, "on their way": 1, "over four fifths of the way": 15}}, "top": {"r²SCAN+rVV10": {"a_A": 3.191, "c_A": 5.472, "c_over_a": 1.715, "mean_u": 0.5448, "least_and_most_buckling_of_a_column_A": [-0.79, 0.8], "volume_per_cation_site_A3": 24.14, "by_element": {"Zn": {"coordination": 3.9, "bond_A": 1.95, "bader_charge_e": 1.29}, "Cd": {"coordination": 4.0, "bond_A": 2.151, "bader_charge_e": 1.22}, "O": {"coordination": 3.9, "bond_A": 1.958, "bader_charge_e": -1.28}}, "mean_stress_in_the_plane_GPa": -5.2}, "gap_eV": {"r²SCAN+rVV10": 0.97, "HSE06": 2.31}}}, "changes": {"from": "ZnO with Cd on 8.33% of the cation sites, as a (0001) film at 0% biaxial strain", "the barrier to uniform reversal by the layered hexagonal structure, in meV per formula unit": {"r²SCAN+rVV10": 100.4, "r²SCAN": 91.3, "PBEsol": 78.1, "LDA": 86.0, "HSE06": 78.5, "methods_agree_on_the_sign": "yes"}, "the barrier on the lowest free path found, in meV per formula unit": {"r²SCAN+rVV10": 8.3, "r²SCAN": 6.7, "PBEsol": 6.1, "LDA": 7.5, "HSE06": 3.3, "methods_agree_on_the_sign": "yes"}, "the polarisation that reverses by the layered hexagonal structure, in μC/cm²": {"r²SCAN+rVV10": 9.2, "r²SCAN": 8.8, "PBEsol": 8.8, "LDA": 9.3, "methods_agree_on_the_sign": "yes"}}, "r²SCAN+rVV10_structure_at_the_top_by_the_layered_hexagonal_structure": {"cell_A": [[9.574, 0.0, 0.0], [0.0, 11.056, 0.0], [0.0, 0.0, 10.72]], "fractional_positions": {"Zn": "0.9995 0.0065 0.9982; 0.1667 0.2559 0.9538; 0.0035 0.1820 0.2233; 0.1634 0.4210 0.1725; 0.9960 0.0070 0.4659; 0.1502 0.2468 0.4586; 0.9950 0.1649 0.7422; 0.1623 0.4133 0.6933; 0.0018 0.5073 0.9316; 0.1640 0.7551 0.9669; 0.0067 0.6594 0.2027; 0.1631 0.9183 0.2276; 0.9878 0.4891 0.4546; 0.1645 0.7440 0.4387; 0.0015 0.6658 0.6880; 0.1622 0.9154 0.7195; 0.3264 0.0053 0.9775; 0.5057 0.2494 0.9697; 0.3270 0.1699 0.2235; 0.4954 0.4061 0.2063; 0.4970 0.2413 0.4757; 0.3253 0.1673 0.7187; 0.3369 0.5046 0.9431; 0.5002 0.7542 0.9755; 0.3375 0.6666 0.2031; 0.4955 0.9211 0.2322; 0.5137 0.7481 0.4660; 0.3372 0.6750 0.7030; 0.5018 0.9184 0.7583; 0.6652 0.0026 0.0037; 0.8281 0.2520 0.9741; 0.6710 0.1678 0.2475; 0.8339 0.4083 0.2079; 0.6690 0.9923 0.4821; 0.8253 0.2441 0.5012; 0.6666 0.1511 0.7300; 0.8310 0.4151 0.7250; 0.6692 0.5044 0.9466; 0.8388 0.7569 0.9589; 0.8376 0.9193 0.2257; 0.6707 0.4980 0.4579; 0.8478 0.7495 0.4525; 0.6687 0.6855 0.7100; 0.8398 0.9137 0.7238", "Cd": "0.3390 0.9888 0.4913; 0.5059 0.4178 0.7019; 0.3182 0.4932 0.4402; 0.6768 0.6602 0.2042", "O": "0.0011 0.0159 0.2061; 0.1694 0.2468 0.1647; 0.9994 0.1629 0.5236; 0.1323 0.3985 0.3905; 0.0019 0.9942 0.7631; 0.1634 0.2574 0.7525; 0.9934 0.1694 0.9468; 0.1697 0.4270 0.9805; 0.9856 0.5006 0.1606; 0.1662 0.7465 0.2298; 0.0087 0.6513 0.4853; 0.1488 0.9125 0.4357; 0.0034 0.5002 0.7305; 0.1706 0.7545 0.6807; 0.0016 0.6805 0.9103; 0.1690 0.9168 0.0165; 0.3330 0.0055 0.2579; 0.4934 0.2468 0.2607; 0.3167 0.1797 0.5037; 0.5111 0.4115 0.4829; 0.3312 0.9961 0.7152; 0.5050 0.2284 0.6896; 0.3392 0.1689 0.9436; 0.4977 0.4134 0.9293; 0.3342 0.4967 0.2216; 0.4944 0.7638 0.1789; 0.3461 0.6827 0.4251; 0.5262 0.8980 0.5417; 0.3150 0.5110 0.6665; 0.4978 0.7433 0.7674; 0.3274 0.6665 0.9863; 0.4958 0.9262 0.9537; 0.6632 0.9997 0.2119; 0.8415 0.2556 0.2767; 0.6651 0.1556 0.4526; 0.8274 0.4151 0.5094; 0.6812 0.9928 0.7789; 0.8239 0.2448 0.7035; 0.6670 0.1763 0.0299; 0.8366 0.4121 0.9285; 0.6637 0.4728 0.1609; 0.8594 0.7525 0.2564; 0.6743 0.6619 0.4322; 0.8345 0.9205 0.4381; 0.6802 0.5233 0.7485; 0.8330 0.7586 0.6600; 0.6755 0.6719 0.9859; 0.8342 0.9140 0.0164"}}, "run_times": ["one route's r²SCAN+rVV10 relaxations and elastic bands in our DFT code, with starts and steps from PET-MAD (96 atoms): 1,939 s on 8 vCPUs (AMD EPYC 9755).", "a search for paths with PET-MAD, and its r²SCAN+rVV10 saddles in our DFT code, 2 runs (96 atoms): 2,381 to 3,723 s each on 16 vCPUs (Intel Xeon 6975P-C, Intel Xeon Platinum 8259CL).", "r²SCAN+rVV10 single points in our DFT code, with a search for lower electronic states and Bader charges (96 atoms): 723 s on 8 vCPUs (AMD EPYC 9755).", "the phases, bands and saddle relaxed again in r²SCAN, in our DFT code, with steps from PET-MAD (96 atoms): 507 s on 8 vCPUs (AMD EPYC 9755).", "r²SCAN single points in our DFT code, with a search for lower electronic states (96 atoms): 118 s on 8 vCPUs (AMD EPYC 9755).", "the phases, bands and saddle relaxed again in PBEsol, in our DFT code, with steps from PET-MAD (96 atoms): 2,032 s on 8 vCPUs (AMD EPYC 9755).", "PBEsol single points in our DFT code, with a search for lower electronic states (96 atoms): 643 s on 8 vCPUs (AMD EPYC 9755).", "the phases, bands and saddle relaxed again in LDA, in our DFT code, with steps from PET-MAD (96 atoms): 634 s on 8 vCPUs (AMD EPYC 9755).", "LDA single points in our DFT code, with a search for lower electronic states (96 atoms): 499 s on 8 vCPUs (AMD EPYC 9755).", "HSE06 single points in our DFT code, with a search for lower electronic states (96 atoms): 34 s on one H100.", "r²SCAN+rVV10 single points in our DFT code, with a search for lower electronic states and Berry phases (96 atoms): 246 s on 8 vCPUs (AMD EPYC 9755).", "r²SCAN single points in our DFT code, with a search for lower electronic states and Berry phases (96 atoms): 236 s on 8 vCPUs (AMD EPYC 9755).", "PBEsol single points in our DFT code, with a search for lower electronic states and Berry phases (96 atoms): 333 s on 8 vCPUs (AMD EPYC 9755).", "LDA single points in our DFT code, with a search for lower electronic states and Berry phases (96 atoms): 139 s on 8 vCPUs (AMD EPYC 9755)."]}